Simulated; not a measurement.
{"formula": "ThOS", "space_group": "P4/nmm", "property": "the gap's shift by zero-point motion and by warming, and its slope", "method": {"name": "the gap with temperature, starting from the crystal as relaxed in r²SCAN", "program": "VASP 6.6.1; our DFT code; the learned potential PET-MAD; the learned potential PET-OMat", "settings": {"functional": "r2SCAN"}, "run_in": "r²SCAN", "by_quantity": ["band gap: r²SCAN's gap plus its shift to 300 K, by r²SCAN's harmonic phonons, and in part a learned potential's expansion of a structure that it relaxed and DFT didn't", "slope of the gap with temperature, zero-point shift of the gap: r²SCAN's harmonic phonons, and in part a learned potential's expansion of a structure that it relaxed and DFT didn't"], "in_general": "Second-order perturbation theory (Allen, Heine and Cardona, non-adiabatic) shifts the ground state's band edges by PBEsol's or r²SCAN's harmonic phonons, corrected for long polar waves. Thermal expansion comes from a learned potential, which relaxes the crystal itself, and its effect from the ground state's method. Anharmonicity, spin–orbit coupling and excitons are omitted. PBE's zero-point shifts mostly lie within 25% of measured ones (Miglio and others, 2020), and slopes are usually too gentle. A run that names no functional takes r²SCAN where the tool allows that for the crystal, and otherwise PBEsol. In our tests on 15 crystals, r²SCAN's zero-point shifts were 40% over measured ones at the median. PBEsol's shifts are ABINIT's or Quantum ESPRESSO 7.5's, with our own pseudopotentials. r²SCAN's are VASP's, from displaced supercells. Our scripts join the sums and work out α, the expansion, supercells' force constants and, outside ABINIT, the longest waves.", "caveats": ["r²SCAN puts the empty f bands of Th too low, so its conduction edge may have more f character than the real one, and shift differently."]}, "caution": "Some of these results are doubtful; see the notes after them.", "values": {"zero-point_shift_of_the_gap_with_r²SCAN's_phonons_in_meV": -122, "shift_of_the_gap_at_300_K_from_the_static_crystal's_with_r²SCAN's_phonons_in_meV": -133, "change_of_the_gap_with_temperature_near_300_K_with_r²SCAN's_phonons_in_meV/K": -0.111, "change_of_the_gap_with_temperature_near_300_K_at_a_fixed_lattice_with_r²SCAN's_phonons_in_meV/K": -0.216, "zero-point_shift_of_the_gap_at_a_fixed_lattice_with_r²SCAN's_phonons_in_meV": -142, "shift_of_the_gap_at_300_K_at_a_fixed_lattice_with_r²SCAN's_phonons_in_meV": -175, "band_gap_at_300_K_with_r²SCAN's_phonons_in_eV": 1.39, "Fröhlich_coupling_α_of_the_more_strongly_coupled_carrier_with_r²SCAN's_phonons": 1.6}, "structure": {"origin_choice": 2, "cell": {"a": 3.977, "c": 6.772}, "sites": [["Th", "2c", 0.25, 0.25, 0.1995], ["O", "2a", 0.75, 0.25, 0], ["S", "2c", 0.25, 0.25, 0.6393]], "relaxed_in": "r²SCAN", "starting_structure": "a measured one from the Crystallography Open Database"}, "notes_on_the_results": {"notes": ["The gap with temperature, by the non-adiabatic theory of Allen, Heine and Cardona in VASP, with r²SCAN's electrons and harmonic phonons in the ground state's own cell. Between the ground state's band edges this calculation has a gap of 1.53 eV.", "At a fixed lattice, zero-point motion moves the valence edge (at Γ) by +91 meV and the conduction edge (at Γ) by −52, and so the gap by −142. At 300 K these are +119, −56 and −175 meV.", "For comparison, the long-range field of polar phonons alone would bind a hole by 82 meV (α = 1.6, with ⟨√m⟩² = 0.81 electron masses), and an electron by 66 meV (α = 1.3, with ⟨√m⟩² = 0.53 electron masses). That is Fröhlich's αħω, with ε∞ = 6.7, ε₀ = 24.5 and a mean polar phonon of 51 meV. The Born charges and ε∞ are by perturbation theory in our DFT code, with r²SCAN.", "The phonons' mean energy is 31 meV. The atoms' root mean square displacements along one axis at 0 and 300 K are, in pm: O 5.4 and 7.3; S 4.9 and 7.7; Th 2.7 and 6.1.", "The thermal expansion is by the quasi-harmonic approximation to first order, in the learned potential PET-MAD, on a structure that the potential relaxed and DFT didn't. Put on the ground state's own cell, it changes the volume by +0.43% at 0 K and +0.94% at 300 K, by which temperature it has changed a by +0.45% and c by +0.04%. In r²SCAN that moves the gap by +21 and +42 meV, with a slope of +0.105 meV/K near 300 K. A second learned potential, PET-OMat, gives its own expansion, likewise of a structure that it relaxed, by which the gap in r²SCAN moves by +20 and +44 meV, with a slope of +0.114 meV/K. Such potentials' expansions are typically 10 to 20% off measurement, and they often err on which axis expands more.", "In all, the gap lies −122 meV from the static crystal's at 0 K, and −133 meV at 300 K. Near 300 K it changes by −0.111 meV/K: −0.216 by vibrations and +0.105 by expansion. With r²SCAN's static gap of 1.53 eV, that leaves 1.39 eV at 300 K.", "The phonons were calculated in one supercell, of 96 atoms and with one wave vector for its electrons, and interpolated to a mesh of 24×24×14, with a correction for longer polar waves. Halving that mesh moves the shifts at 0 and 300 K by 10 and 10 meV, and the slope by 0.01 meV/K. The sum's broadening, of 20 meV, makes the polar phonons' part of the slope a tenth or two too steep. r²SCAN puts the empty f bands of Th too low, so its conduction edge may have more f character than the real one, and shift differently. Spin–orbit coupling is left out, which with Th can change an edge and its shift."], "on_the_method": {"caveats": ["A second learned potential, PET-OMat, gives its own expansion, likewise of a structure that it relaxed, by which the gap in r²SCAN moves by +20 and +44 meV, with a slope of +0.114 meV/K. Such potentials' expansions are typically 10 to 20% off measurement, and they often err on which axis expands more."]}}, "run_times": {"this_calculation": ["Our DFT code, r²SCAN single point, 8 runs (6 atoms): from 8 s (128 k-points) to 14 s (384 k-points) on 4 vCPUs (Intel Xeon), summing to 86 s.", "Our DFT code, r²SCAN DFPT permittivity and Born charges with their ground state (6 atoms, 128 k-points, further k-points of its own for the field's response): 68 s on 4 vCPUs (Intel Xeon).", "The learned potential PET-MAD, relaxation, and quasi-harmonic phonons in supercells (6-atom unit cell): 75 s on 4 vCPUs (Intel Xeon).", "Our DFT code, r²SCAN single point with band energies, 7 runs (6 atoms, 96 k-points, bands at 42 k-points): 8 to 11 s each on 4 vCPUs (Intel Xeon), summing to 64 s.", "The learned potential PET-OMat, relaxation, and quasi-harmonic phonons in supercells (6-atom unit cell): 49 s on 4 vCPUs (Intel Xeon)."]}}